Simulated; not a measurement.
{"formula": "Sr3IO7", "space_group": "Cm", "property": "refractive index and optical absorption", "method": {"name": "r²SCAN by independent particles, moved to HSE06's gap, without excitons, local fields, phonons or spin–orbit coupling", "program": "dft", "known_error": "We have no test on magnets, and in our tests on 54 other crystals with direct gaps over 1.2 eV, it missed the refractive index measured below the gap by 3% on average."}, "notes": ["The onsets share the error of HSE06's gap. We have no test on such magnets, and in our tests on 44 magnetic insulators of 3d metals HSE06 missed the measured gap by 0.7 eV on average.", "The remaining notes are on the crystal's structure and ground state.", "Where the moments lie on non-metals, the gap in r²SCAN can be far narrower than a hybrid functional's.", "r²SCAN can choose the wrong magnetic order, or give one to a crystal that really has none."], "caution": "Some of these results are doubtful; see the notes after them.", "structure": {"cell": {"a": 8.128, "b": 7.952, "c": 6.237, "beta": 122.29}, "sites": [["Sr", "2a", 0, 0, 0], ["Sr", "4b", 0.0024, 0.28, 0.5056], ["I", "2a", 0.4965, 0, 0.0001], ["O", "2a", 0.3445, 0, 0.1488], ["O", "2a", 0.6559, 0, 0.8605], ["O", "2a", 0.9765, 0, 0.6004], ["O", "4b", 0.1462, 0.3244, 0.2288], ["O", "4b", 0.3455, 0.17, 0.7652]], "relaxed_in": "r²SCAN", "starting_structure": "a calculated one from the Alexandria database"}, "values": {"refractive_index_at_long_wavelengths": 1.8, "electronic_permittivity": 3.24, "refractive_index_at_589_nm": 1.85, "refractive_index_at_589_nm_by_polarisation": {"at 22° from c": 1.81, "along b": 1.84, "at 55° from a": 1.89}, "birefringence_at_long_wavelengths": 0.055, "birefringence_at_589_nm": 0.086, "abbe_number": 19, "onset_of_direct_absorption_at_1_per_μm_eV": 2.95, "onset_above_band_gap_eV": 0.06, "onset_of_direct_absorption_at_10_per_μm_eV": 3.73, "direct_absorption_at_589_nm_per_μm": 0, "efficiency_of_an_ideal_solar_cell_0.5_μm_thick_by_direct_absorption_percent": 4.5}, "ground_state": {"method": "r²SCAN", "program": "dft", "energy_above_hull_meV_per_atom": 160, "magnetic_order": "antiferromagnetic"}, "notes_on_the_results": {"notes": ["Every transition is moved up by 1.48 eV, which makes the least direct gap 2.93 eV, as in HSE06. The band gap in HSE06 is 2.90 eV, and without phonons nothing is absorbed between the two.", "The transition across r²SCAN's least direct gap is forbidden or nearly so: its Kane energy 2|p|²/m is under 0.01 eV. No transition at that point up to 3.0 eV higher has a mean Kane energy of 1 eV.", "Some polarisation reaches 1 per μm at 2.93 eV, and each has done so by 3.11 eV. But they don't all reach it at once until 3.54 eV.", "Up to 10 eV, the mean ε₂, smoothed by 0.1 eV, has peaks of 0.41 at 3.1 eV, 1.4 at 4.0 eV and 1.0 at 6.6 eV.", "Sunlight (AM1.5G) offers 2.5 mA/cm² above the band gap of 2.90 eV, of which a film 500 nm thick on a mirror, with no reflection at its front, absorbs 1.9. With only the radiative loss of a perfect absorber with that gap, a film's efficiency would be 4.5%. That is as uncertain as the absorption near the edge.", "The shift exceeds the gap that it corrects, so the strength of the absorption near the edge is uncertain. Where that absorption is strong, the index is uncertain too, even at long wavelengths. In a magnet one shift for all transitions is crude, and those within an ion's own shell, which colour many such crystals, are missing. If p, d or f levels of I form a band edge, spin–orbit coupling mixes them, which can brighten a weak or forbidden transition, though not one that parity forbids, and can shrink the spread between polarisations."]}, "run_times": {"this_property": ["HSE06 single point with band energies (22 atoms, 30 k-points, bands at 5 k-points, spin-polarised): 95 s on 16 vCPUs (AMD EPYC).", "r²SCAN single point with independent-particle optics (22 atoms, 128 k-points, 64-point k-mesh for the optics, 190 bands, k·p interpolation between the k-points, spin-polarised): 2.4 min on 16 vCPUs (Intel Xeon).", "r²SCAN single point with independent-particle optics (22 atoms, 128 k-points, 1 k-point for the optics, 59 empty bands, spin-polarised): 63 s on 16 vCPUs (Intel Xeon).", "Together these used 81 vCPU-minutes."]}}